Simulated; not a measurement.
{"formula": "C11H23Cl2NSi2Ti", "space_group": "P-1", "property": "electric field gradients and quadrupole couplings", "method": {"name": "r²SCAN+rVV10", "program": "dft", "known_error": "In our tests on 74 crystals, 83 quadrupole couplings of various elements lay typically 10% from the measured ones, and within 25% four times in five, though small ones can be far off."}, "notes": ["The gradients are for atoms at rest. Vzz is the tensor's principal value of largest size. A coupling is the size of eQVzz/h, for the isotope's tabulated quadrupole moment Q (Stone, IAEA, INDC(NDS)-0833, 2021). A site's number counts its element's sites in the structure's order.", "Our tests had no ²H, and no ¹⁴N in a molecule. Where water or a CH₃, NH₃ or NH₄ group turns, a measured coupling is an average, and can be far smaller.", "The remaining notes are on the crystal's structure and ground state.", "In a crystal of molecules, the gap in r²SCAN+rVV10 was typically 35 to 45% narrower than by G₀W₀ in our tests."], "caution": "Some of these results are doubtful; see the notes after them.", "values": {"sites": {"N": {"Vzz_1e21_V_per_m2": 2.32, "asymmetry": 1.0, "isotope": "14N", "quadrupole_coupling_size_MHz": 1.15, "highest_NQR_line_MHz": 1.14}, "H1": {"Vzz_1e21_V_per_m2": 2.86, "asymmetry": 0.03, "isotope": "2H", "quadrupole_coupling_size_MHz": 0.198, "highest_NQR_line_MHz": 0.15}, "H2": {"Vzz_1e21_V_per_m2": 2.91, "asymmetry": 0.02, "isotope": "2H", "quadrupole_coupling_size_MHz": 0.201, "highest_NQR_line_MHz": 0.152}, "H3": {"Vzz_1e21_V_per_m2": 2.94, "asymmetry": 0.04, "isotope": "2H", "quadrupole_coupling_size_MHz": 0.204, "highest_NQR_line_MHz": 0.155}, "H4": {"Vzz_1e21_V_per_m2": 2.84, "asymmetry": 0.02, "isotope": "2H", "quadrupole_coupling_size_MHz": 0.196, "highest_NQR_line_MHz": 0.148}, "H5": {"Vzz_1e21_V_per_m2": 2.87, "asymmetry": 0.02, "isotope": "2H", "quadrupole_coupling_size_MHz": 0.198, "highest_NQR_line_MHz": 0.15}, "H6": {"Vzz_1e21_V_per_m2": 2.84, "asymmetry": 0.05, "isotope": "2H", "quadrupole_coupling_size_MHz": 0.197, "highest_NQR_line_MHz": 0.15}, "H7": {"Vzz_1e21_V_per_m2": 2.96, "asymmetry": 0.05, "isotope": "2H", "quadrupole_coupling_size_MHz": 0.205, "highest_NQR_line_MHz": 0.156}, "H8": {"Vzz_1e21_V_per_m2": 2.81, "asymmetry": 0.03, "isotope": "2H", "quadrupole_coupling_size_MHz": 0.194, "highest_NQR_line_MHz": 0.147}, "H9": {"Vzz_1e21_V_per_m2": 2.85, "asymmetry": 0.03, "isotope": "2H", "quadrupole_coupling_size_MHz": 0.197, "highest_NQR_line_MHz": 0.149}, "H10": {"Vzz_1e21_V_per_m2": 2.89, "asymmetry": 0.03, "isotope": "2H", "quadrupole_coupling_size_MHz": 0.2, "highest_NQR_line_MHz": 0.152}, "H11": {"Vzz_1e21_V_per_m2": 2.91, "asymmetry": 0.03, "isotope": "2H", "quadrupole_coupling_size_MHz": 0.201, "highest_NQR_line_MHz": 0.152}, "H12": {"Vzz_1e21_V_per_m2": 2.83, "asymmetry": 0.03, "isotope": "2H", "quadrupole_coupling_size_MHz": 0.196, "highest_NQR_line_MHz": 0.148}, "H13": {"Vzz_1e21_V_per_m2": 2.89, "asymmetry": 0.04, "isotope": "2H", "quadrupole_coupling_size_MHz": 0.2, "highest_NQR_line_MHz": 0.152}, "H14": {"Vzz_1e21_V_per_m2": 2.85, "asymmetry": 0.03, "isotope": "2H", "quadrupole_coupling_size_MHz": 0.197, "highest_NQR_line_MHz": 0.149}, "H15": {"Vzz_1e21_V_per_m2": 2.96, "asymmetry": 0.04, "isotope": "2H", "quadrupole_coupling_size_MHz": 0.205, "highest_NQR_line_MHz": 0.156}, "H16": {"Vzz_1e21_V_per_m2": 2.87, "asymmetry": 0.02, "isotope": "2H", "quadrupole_coupling_size_MHz": 0.198, "highest_NQR_line_MHz": 0.15}, "H17": {"Vzz_1e21_V_per_m2": 2.84, "asymmetry": 0.03, "isotope": "2H", "quadrupole_coupling_size_MHz": 0.196, "highest_NQR_line_MHz": 0.149}, "H18": {"Vzz_1e21_V_per_m2": 2.86, "asymmetry": 0.03, "isotope": "2H", "quadrupole_coupling_size_MHz": 0.198, "highest_NQR_line_MHz": 0.15}, "H19": {"Vzz_1e21_V_per_m2": 2.97, "asymmetry": 0.05, "isotope": "2H", "quadrupole_coupling_size_MHz": 0.205, "highest_NQR_line_MHz": 0.157}, "H20": {"Vzz_1e21_V_per_m2": 2.93, "asymmetry": 0.04, "isotope": "2H", "quadrupole_coupling_size_MHz": 0.202, "highest_NQR_line_MHz": 0.154}, "H21": {"Vzz_1e21_V_per_m2": 2.83, "asymmetry": 0.02, "isotope": "2H", "quadrupole_coupling_size_MHz": 0.196, "highest_NQR_line_MHz": 0.148}, "H22": {"Vzz_1e21_V_per_m2": 2.89, "asymmetry": 0.03, "isotope": "2H", "quadrupole_coupling_size_MHz": 0.2, "highest_NQR_line_MHz": 0.151}, "H23": {"Vzz_1e21_V_per_m2": 2.85, "asymmetry": 0.04, "isotope": "2H", "quadrupole_coupling_size_MHz": 0.197, "highest_NQR_line_MHz": 0.15}, "Ti": {"Vzz_1e21_V_per_m2": -5.08, "asymmetry": 0.63, "isotope": "49Ti", "quadrupole_coupling_size_MHz": 30.3, "highest_NQR_line_MHz": 6.23}, "Si1": {"Vzz_1e21_V_per_m2": 3.9, "asymmetry": 0.3}, "Si2": {"Vzz_1e21_V_per_m2": 3.87, "asymmetry": 0.27}, "C1": {"Vzz_1e21_V_per_m2": -0.99, "asymmetry": 0.36}, "C2": {"Vzz_1e21_V_per_m2": -1.06, "asymmetry": 0.1}, "C3": {"Vzz_1e21_V_per_m2": 2.66, "asymmetry": 0.22}, "C4": {"Vzz_1e21_V_per_m2": -1.04, "asymmetry": 0.31}, "C5": {"Vzz_1e21_V_per_m2": 2.43, "asymmetry": 0.17}, "C6": {"Vzz_1e21_V_per_m2": -0.99, "asymmetry": 0.22}, "C7": {"Vzz_1e21_V_per_m2": 2.29, "asymmetry": 0.24}, "C8": {"Vzz_1e21_V_per_m2": -0.98, "asymmetry": 0.35}, "C9": {"Vzz_1e21_V_per_m2": 2.46, "asymmetry": 0.23}, "C10": {"Vzz_1e21_V_per_m2": -0.91, "asymmetry": 0.23}, "C11": {"Vzz_1e21_V_per_m2": 2.49, "asymmetry": 0.31}, "Cl1": {"Vzz_1e21_V_per_m2": 8.56, "asymmetry": 0.5, "Vzz_axis": "towards a neighbouring Ti", "isotope": "35Cl", "quadrupole_coupling_size_MHz": 16.9, "highest_NQR_line_MHz": 8.8}, "Cl2": {"Vzz_1e21_V_per_m2": 8.31, "asymmetry": 0.58, "Vzz_axis": "towards a neighbouring Ti", "isotope": "35Cl", "quadrupole_coupling_size_MHz": 16.4, "highest_NQR_line_MHz": 8.66}}}, "structure": {"cell": {"a": 6.684, "b": 8.711, "c": 13.922, "alpha": 83.97, "beta": 86.74, "gamma": 80.72}, "sites": [["N", "2i", 0.1914, 0.2973, 0.2735], ["H", "2i", 0.005, 0.1355, 0.4628], ["H", "2i", 0.0789, 0.3085, 0.4936], ["H", "2i", 0.1295, 0.2435, 0.9401], ["H", "2i", 0.1622, 0.3062, 0.6852], ["H", "2i", 0.1829, 0.4897, 0.6212], ["H", "2i", 0.1627, 0.587, 0.1029], ["H", "2i", 0.159, 0.9474, 0.022], ["H", "2i", 0.1909, 0.7355, 0.1759], ["H", "2i", 0.2044, 0.1258, 0.5426], ["H", "2i", 0.2359, 0.4564, 0.7451], ["H", "2i", 0.2545, 0.5022, 0.4518], ["H", "2i", 0.2049, 0.6881, 0.388], ["H", "2i", 0.2773, 0.9147, 0.322], ["H", "2i", 0.3702, 0.7002, 0.6736], ["H", "2i", 0.3811, 0.3873, 0.0292], ["H", "2i", 0.3255, 0.859, 0.5854], ["H", "2i", 0.395, 0.5824, 0.159], ["H", "2i", 0.435, 0.5652, 0.3648], ["H", "2i", 0.4273, 0.9096, 0.1601], ["H", "2i", 0.4271, 0.8206, 0.837], ["H", "2i", 0.4344, 0.9082, 0.4198], ["H", "2i", 0.4442, 0.6752, 0.5517], ["H", "2i", 0.5311, 0.9521, 0.3021], ["Ti", "2i", 0.1198, 0.2064, 0.1659], ["Si", "2i", 0.1386, 0.5025, 0.2815], ["Si", "2i", 0.3184, 0.1801, 0.3706], ["C", "2i", 0.1372, 0.4323, 0.6908], ["C", "2i", 0.1358, 0.189, 0.4775], ["C", "2i", 0.2285, 0.19, 0.997], ["C", "2i", 0.2297, 0.6102, 0.1684], ["C", "2i", 0.2427, 0.0358, 0.04], ["C", "2i", 0.2732, 0.5668, 0.3812], ["C", "2i", 0.3616, 0.2664, 0.0443], ["C", "2i", 0.3947, 0.9698, 0.3491], ["C", "2i", 0.3846, 0.0158, 0.1139], ["C", "2i", 0.4346, 0.7555, 0.6074], ["C", "2i", 0.461, 0.1574, 0.1155], ["Cl", "2i", 0.062, 0.9847, 0.7715], ["Cl", "2i", 0.1383, 0.6179, 0.8985]], "relaxed_in": "r²SCAN+rVV10", "starting_structure": "a measured one from the Crystallography Open Database"}, "ground_state": {"method": "r²SCAN+rVV10", "program": "dft", "energy_above_hull_meV_per_atom": 78, "magnetic_order": "none"}, "notes_on_the_results": {"notes": ["By Löwdin's projections, Cl1's p orbital along the axis of Vzz holds 1.71 electrons, and the two across it 1.88 each on average; Cl2's p orbital along the axis of Vzz holds 1.71 electrons, and the two across it 1.87 each on average. These counts move charge from anions to cations, so they compare only between sites with like neighbours, and to about 0.03 electron. In our tests an imbalance of under 0.2 electron followed the gradient poorly.", "Where the asymmetry is near 1, Vzz's sign and axis say little.", "The remaining notes are on the crystal's structure and ground state.", "Its volume ends 5% smaller than in the measured structure from which it began. The calculation leaves out thermal and zero-point expansion."]}, "run_times": {"this_property": ["r²SCAN+rVV10 single point with electric field gradients (80 atoms, 60 k-points): 34 s on 16 vCPUs (AMD EPYC).", "r²SCAN+rVV10 single point (80 atoms, 60 k-points): 45 s on 16 vCPUs (AMD EPYC).", "Together these used 21 vCPU-minutes."]}}